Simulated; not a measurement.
{"formula": "Bi2ZnTiO6", "space_group": "I4mm", "property": "effective masses", "method": {"name": "r²SCAN without spin–orbit coupling or phonons, as the bare bands' conductivity masses, averaged over each edge's carriers at 300 K", "program": "The DFT code and BoltzTraP2 26.3.1", "known_error": "Without spin–orbit coupling, masses in compounds of Tl, Pb, Bi, Po or At can be far off, and in our tests on two lead chalcogenides were about four times the measured ones or more."}, "notes": ["A carrier's mass is the harmonic mean over directions.", "The distance to the next band is the least at one k-point, among the states within 0.1 eV of the edge.", "Spin–orbit coupling on its heavy atoms can change the masses markedly.", "Coordinates of k are in the reciprocal axes of the conventional cell.", "The remaining notes are on the crystal's structure and ground state.", "The gap in r²SCAN is typically 20 to 30% too narrow, by our tests.", "With spin–orbit coupling a gap in r²SCAN is usually too narrow, so it needn't be nearer the real one than the gap without."], "structure": {"cell": {"a": 5.288, "c": 9.523}, "sites": [["Bi", "4b", 0, 0.5, 0], ["Zn", "2a", 0, 0, 0.2315], ["Ti", "2a", 0, 0, 0.6988], ["O", "2a", 0, 0, 0.4289], ["O", "2a", 0, 0, 0.8843], ["O", "8c", 0.2497, 0.2497, 0.6404]], "relaxed_in": "r²SCAN", "starting_structure": "a calculated one from the Open Quantum Materials Database"}, "values": {"electron_mass_mₑ": 0.36, "electron_masses_by_direction_mₑ": {"in the ab plane": 0.34, "along c": 0.42}, "electron_density_of_states_mass_mₑ": 0.36, "effective_density_of_conduction_states_at_300_K_per_cm3": 5.3e+18, "conduction_bottom_at": "zone-boundary point k = (0, 0, 1)", "distance_to_the_next_conduction_band_eV": 0.5, "hole_mass_mₑ": 2.1, "hole_masses_by_direction_mₑ": {"in the ab plane": 1.5, "along c": 11}, "hole_density_of_states_mass_mₑ": 4.0, "effective_density_of_valence_states_at_300_K_per_cm3": 2e+20, "valence_top_at": "zone-boundary point k = (0.5, 0.5, 0)", "distance_to_the_next_valence_band_eV": 0.0}, "ground_state": {"method": "r²SCAN", "program": "dft", "energy_above_hull_meV_per_atom": 50, "magnetic_order": "none"}, "notes_on_the_results": {"notes": ["The remaining notes are on the crystal's structure and ground state.", "Another structure of this formula, one from the Materials Project in space group Cm, lies 15 meV per atom below the crystal."]}, "run_times": {"this_property": ["r²SCAN single point with band energies, 2 runs (10 atoms, 75 k-points): 10 s (bands at 39 k-points) and 12 s (bands at 50 k-points) on 4 vCPUs (AMD EPYC).", "r²SCAN single point with band energies, 4 runs (10 atoms, 75 k-points): from 11 s to 16 s (both of those: bands at 320 k-points) on 16 vCPUs (AMD EPYC), summing to 53 s.", "BoltzTraP2, band interpolation and Boltzmann transport (10 atoms, 3 bands, 513 irreducible k-points): 20 s on 4 vCPUs (AMD EPYC).", "Together these used 17 vCPU-minutes."]}}